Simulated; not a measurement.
{"formula": "Zn2GeSiP4", "space_group": "I-4", "property": "self-trapping of a carrier as a small polaron", "of": {"carrier": "electron"}, "method": {"name": "r²SCAN supercell at one k-point, searched from several distortions in PBEsol, with the carrier's self-interaction avoided by taking its energy from an orbital of the distorted, neutral cell and its forces from a run with a twentieth of it", "program": "VASP 6.6.1, with our DFT code for the permittivities", "known_error": "In 34 cases in oxides and halides, of which only three were free holes, it agreed with measurement on whether a carrier traps itself."}, "notes": ["A starting distortion around a single atom was calculated for Ge and Zn, and for no other element.", "Only a few of the crystal's bonds and sites were distorted, so a trap elsewhere isn't ruled out.", "The remaining notes are on the crystal's structure and ground state.", "The gap in r²SCAN is typically 20 to 30% too narrow, by our tests."], "values": {"trapping_energy_eV": 0.0}, "structure": {"cell": {"a": 5.413, "c": 10.595}, "sites": [["Zn", "2a", 0, 0, 0], ["Zn", "2c", 0, 0.5, 0.25], ["Ge", "2b", 0, 0, 0.5], ["Si", "2d", 0, 0.5, 0.75], ["P", "8g", 0.2395, 0.2563, 0.6277]], "relaxed_in": "r²SCAN", "starting_structure": "a calculated one from the Open Quantum Materials Database"}, "ground_state": {"method": "r²SCAN", "program": "our DFT code", "energy_above_hull_meV_per_atom": 0, "magnetic_order": "none"}, "notes_on_the_results": {"notes": ["The supercell has 48 atoms, and its images lie 10.1 Å apart. In that cell, at one mean-value k-point, away from Γ, VASP relaxed three starting distortions with PBEsol, in which none bound the electron, and then the likeliest of them with r²SCAN. In r²SCAN, at that k-point, the undistorted cell's lowest empty orbital is 46% on P, 36% on Ge and 15% on Zn, counting only what lies within spheres about the atoms, which would miss much of it if it is s-like.", "No self-trapped electron was found. From the likeliest starting structure it spread too far to count as localised in both functionals, even when the forces that it exerts on the atoms were artificially increased. So the trapping energy is given as 0. A large polaron, wider than the cell, isn't ruled out."]}, "run_times": {"this_property": ["Our DFT code, r²SCAN single point (8 atoms, 75 k-points): 7 s on 4 vCPUs (AMD EPYC).", "Our DFT code, r²SCAN DFPT Γ-point phonons, permittivity and Born charges with their ground state (8 atoms, 5×5×5 k-mesh, further k-points of its own for the field's response): 27 s on 16 vCPUs (AMD EPYC)."]}}